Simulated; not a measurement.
{"material": "amorphous SiO₂/largely crystalline HfO₂ with an oxide layer of 75% Dy and 25% Sr", "family": "dipole layers between amorphous silica and largely crystalline hafnia", "design": {"dopant": "Dy", "codopant": "Sr", "share": 25}, "added_cations_1e14_per_cm2": {"Dy": 5.44, "Sr": 1.81}, "method": "Learned potentials made this structure. NEP89 quenched the two films, and PET-MAD relaxed them, and then, with every mass set to 25 u, melted the middle of the stack at 5000 K, held it at 3200 K for 4.5 ps, cooled it to 1400 K in 9 ps and then to 100 K, and relaxed it. r²SCAN in our DFT code at 500 eV (PAW, Γ point, dipole correction) then relaxed it for up to 12 steps, towards 0.12 eV/Å. Atoms tagged 0 stayed where the potentials put them, and those tagged 2 moved as one body. The undoped stacks' and crystalline oxides' values were calculated beforehand in our DFT code, with the same PAW files. A threshold shift is the vacuum step of a blank, which is the same stack with a layer of HfO₂, less this stack's. The learned potential is poor for open 4f shells, so it melted Y in place of Dy, and only the DFT relaxation tells the two apart. There Dy is trivalent, with its 4f electrons held in the core, so their levels are left out of the gap.", "check_against_measurements": "This method missed its check: for six elements, differences between mean shifts were 0.32 V off, where 0.25 was allowed and predicting no change gives 0.44. That supports a large change's direction, and not its size. The other quantities are unchecked. Measured with Dy alone, in other stacks: about −0.25 V from a 1 nm cap, of which an unknown share reached the interface (Van Elshocht et al., Journal of Vacuum Science and Technology B 27, 209, 2009). Measured with Sr alone, in other stacks: the most negative of five caps of unknown dose (Kirsch et al., Applied Physics Letters, 2008), whose shifts were 0.25 to 0.6 V in size (Sivasubramani et al., VLSI Symposium 2007).", "limits": "There is no silicon channel, gate metal or fixed charge, and the layer was put at the interface by hand. The potentials have no explicit long-range electrostatics. PET-MAD's energies favour large dipoles more than r²SCAN's do, so it probably exaggerates differences between layers. The slab's free faces can set its gap. The melt's height is fixed by an assumed volume for each oxide, which the added thickness mostly repeats.", "note": "This is one small glass. Its step scatters from glass to glass by 0.6 to 1.2 V, depending on the layer, so only the mean of many is a prediction. A state's shares are as our DFT code divides it among the atoms, and another division would give other shares.", "caution": "Some of these results are doubtful; see the notes after them.", "zero_of_the_shifts": "The blank only adds HfO₂ to HfO₂, which should shift nothing, yet its vacuum step lies 0.26 ± 0.05 V from that of the stack with no layer, for an unknown cause. So the zero of these shifts is unsure by about that much, and those from the blank were mostly more negative than the measured ones.", "threshold_shift_of_all_cells_V": {"mean": -0.654, "standard_error": 0.077, "cells": 128, "mean_from_the_stack_with_no_layer": -0.39}, "r2SCAN": {"vacuum_step_hafnia_less_silica_eV": -1.746, "slab_gap_eV": 3.872, "highest_filled_state_shares": {"O": 0.94, "Si": 0.0, "Hf": 0.01, "Dy": 0.04, "Sr": 0.01}, "lowest_empty_state_shares": {"O": 0.39, "Si": 0.0, "Hf": 0.61, "Dy": 0.0, "Sr": 0.0}, "threshold_shift_V": -0.084, "largest_force_left_eV_per_angstrom": 0.068, "dopants": {"Dy": {"effective_coordination_number": 5.03, "oxygen_bond_angstrom": 2.249, "share_of_its_oxygens_on_Si": 0.58, "share_of_its_oxygens_on_Hf": 0.54}, "Sr": {"effective_coordination_number": 6.36, "oxygen_bond_angstrom": 2.594, "share_of_its_oxygens_on_Si": 0.69, "share_of_its_oxygens_on_Hf": 0.31}}, "Si_O_Si_bridges": 41, "oxygens_on_one_Si": 15, "O_O_bonds": 0}, "structure_from_the_learned_potentials": {"cell_angstrom": [10.5, 10.5, 29.0], "elements": "O O Si O O Si O O O O Si Si O Si O O Si Si Si O Si O O O Si Si O O O O Si Si O O O O Si O O O O O Si O Si Si O Si O O O O Si O O O O O O O O Si O Si Si Si O O Si O O O O O Hf O O O O O O Hf Hf Hf Hf O Hf Hf O O O O O O O Hf O Hf O O O O O O Hf O Hf Hf O O Hf O Hf O O O O O Hf Hf Hf O O Hf O O O Hf O O O Hf Hf O O Hf O O O O Hf Hf O O O Dy O Dy Dy O O O Dy Dy Sr O Sr O O O O Dy O", "tags": "1001110011011110011100101001010001101000000101000011000101100111111101012112212121111221111122222121122112221122212211111111222211122122121122221111111111111111111", "positions_angstrom": [[1.152, 6.44, 11.576], [4.109, 6.675, 7.403], [1.584, 4.051, 7.926], [9.344, 0.901, 14.099], [0.052, 3.327, 15.818], [1.363, 4.909, 11.096], [2.352, 7.379, 5.65], [8.678, 5.124, 7.543], [3.805, 2.0, 10.118], [8.79, 3.26, 9.607], [1.629, 8.667, 6.37], [9.205, 3.856, 16.419], [2.657, 4.47, 12.012], [1.92, 8.802, 9.542], [5.721, 9.464, 12.317], [1.655, 8.47, 7.997], [7.398, 9.168, 8.459], [5.251, 6.267, 14.41], [8.143, 1.395, 13.07], [4.239, 2.553, 12.716], [3.836, 0.393, 6.228], [2.869, 3.189, 7.458], [6.668, 7.01, 14.14], [0.127, 3.354, 7.762], [3.606, 3.991, 13.254], [7.943, 5.652, 6.179], [7.91, 9.407, 5.359], [2.378, 10.362, 9.7], [6.96, 10.434, 7.539], [0.561, 8.667, 10.457], [5.672, 6.67, 7.823], [6.789, 10.482, 5.918], [5.194, 10.15, 5.678], [3.051, 7.833, 10.097], [3.927, 7.085, 14.017], [5.534, 3.272, 6.584], [0.812, 7.995, 11.937], [0.074, 8.82, 5.882], [6.182, 8.06, 8.519], [6.534, 6.389, 6.492], [7.602, 4.289, 5.307], [2.514, 9.981, 5.976], [3.943, 3.288, 6.229], [5.016, 10.159, 10.079], [9.007, 8.393, 6.085], [6.4, 10.413, 11.12], [3.984, 0.674, 7.834], [2.973, 6.073, 6.397], [8.116, 2.613, 7.21], [3.692, 1.853, 5.474], [8.441, 2.8, 12.275], [1.678, 4.494, 9.547], [9.042, 3.619, 8.058], [3.614, 4.779, 5.575], [7.008, 1.477, 5.274], [5.727, 6.653, 11.195], [8.846, 6.849, 5.532], [2.858, 3.943, 14.631], [10.391, 4.266, 11.451], [8.65, 8.45, 7.684], [5.913, 5.393, 8.791], [3.822, 0.525, 9.422], [7.862, 0.13, 12.118], [8.859, 3.852, 11.112], [4.883, 2.525, 11.19], [6.185, 5.323, 10.436], [10.049, 8.204, 12.916], [5.371, 4.006, 10.859], [7.038, 2.917, 6.044], [7.493, 9.606, 10.019], [1.665, 5.462, 7.148], [6.157, 1.554, 11.212], [0.461, 5.856, 23.72], [9.188, 7.504, 17.904], [2.763, 4.06, 19.608], [8.101, 7.597, 21.711], [5.381, 0.602, 21.906], [1.4, 5.791, 16.935], [8.146, 2.345, 23.665], [3.935, 7.404, 18.005], [0.456, 2.356, 23.725], [5.207, 9.287, 17.68], [2.777, 7.476, 19.665], [0.163, 6.042, 18.409], [5.385, 5.844, 18.244], [0.454, 9.358, 23.726], [6.853, 4.096, 23.292], [7.862, 7.738, 19.534], [9.285, 9.305, 20.023], [3.693, 9.304, 19.982], [5.296, 5.772, 15.986], [6.559, 4.163, 17.901], [8.101, 4.094, 21.707], [8.145, 9.342, 23.671], [5.38, 4.102, 21.902], [1.603, 7.607, 23.297], [0.131, 0.604, 21.909], [2.787, 0.7, 19.497], [2.851, 7.613, 21.71], [1.986, 2.532, 18.612], [9.396, 4.36, 17.994], [8.101, 0.593, 21.713], [5.38, 7.605, 21.904], [9.215, 2.39, 20.1], [5.196, 2.521, 18.209], [0.128, 7.606, 21.91], [4.265, 2.352, 22.192], [6.852, 7.597, 23.296], [4.015, 4.241, 18.064], [6.832, 2.113, 19.31], [1.601, 0.606, 23.3], [8.15, 5.841, 23.666], [9.516, 2.351, 22.194], [6.557, 7.543, 17.684], [5.704, 2.35, 23.72], [2.897, 9.358, 23.67], [4.074, 2.427, 20.087], [1.287, 10.468, 18.566], [8.03, 4.069, 19.541], [10.477, 9.281, 17.678], [8.182, 0.592, 15.887], [9.075, 0.392, 17.764], [8.374, 5.092, 15.711], [8.186, 0.602, 19.586], [2.852, 4.104, 21.706], [2.902, 5.857, 23.661], [2.899, 2.36, 23.668], [9.518, 5.85, 22.194], [6.806, 5.925, 19.693], [4.136, 9.07, 16.083], [4.114, 5.855, 20.05], [9.514, 9.353, 22.197], [6.85, 0.597, 23.297], [6.787, 9.507, 19.338], [5.708, 5.85, 23.716], [4.269, 5.853, 22.188], [9.279, 5.824, 20.076], [0.13, 4.101, 21.908], [1.552, 5.636, 19.795], [1.128, 8.755, 16.117], [1.606, 4.104, 23.295], [4.264, 9.354, 22.195], [5.703, 9.35, 23.723], [2.851, 0.611, 21.713], [8.126, 2.613, 16.399], [7.944, 7.326, 15.95], [5.088, 4.8, 13.597], [6.422, 3.679, 15.372], [4.117, 8.037, 11.868], [2.021, 8.77, 12.748], [6.502, 10.227, 16.423], [6.968, 1.652, 14.216], [2.76, 7.328, 16.002], [2.016, 2.695, 16.143], [7.811, 7.896, 12.047], [9.126, 9.261, 15.751], [4.57, 0.455, 14.597], [2.052, 0.893, 14.995], [1.062, 7.895, 18.782], [7.779, 5.118, 10.998], [4.332, 0.616, 18.186], [0.61, 9.911, 14.3], [4.975, 2.39, 16.232]]}, "structure_after_r2SCAN": {"cell_angstrom": [10.5, 10.5, 29.0], "elements": "O O Si O O Si O O O O Si Si O Si O O Si Si Si O Si O O O Si Si O O O O Si Si O O O O Si O O O O O Si O Si Si O Si O O O O Si O O O O O O O O Si O Si Si Si O O Si O O O O O Hf O O O O O O Hf Hf Hf Hf O Hf Hf O O O O O O O Hf O Hf O O O O O O Hf O Hf Hf O O Hf O Hf O O O O O Hf Hf Hf O O Hf O O O Hf O O O Hf Hf O O Hf O O O O Hf Hf O O O Dy O Dy Dy O O O Dy Dy Sr O Sr O O O O Dy O", "tags": "1001110011011110011100101001010001101000000101000011000101100111111101012112212121111221111122222121122112221122212211111111222211122122121122221111111111111111111", "positions_angstrom": [[1.352, 6.372, 11.62], [4.109, 6.675, 7.403], [1.584, 4.051, 7.926], [9.515, 0.854, 13.949], [0.247, 3.293, 15.491], [1.453, 4.856, 11.082], [2.352, 7.379, 5.65], [8.678, 5.124, 7.543], [3.853, 1.962, 10.097], [8.81, 3.253, 9.605], [1.629, 8.667, 6.37], [9.401, 3.766, 16.132], [2.74, 4.316, 11.941], [1.964, 8.755, 9.533], [5.857, 9.507, 12.331], [1.655, 8.47, 7.997], [7.398, 9.168, 8.459], [5.434, 6.186, 14.185], [8.3, 1.371, 12.964], [4.384, 2.477, 12.655], [3.836, 0.393, 6.228], [2.869, 3.189, 7.458], [6.838, 6.952, 13.935], [0.127, 3.354, 7.762], [3.772, 3.941, 13.146], [7.943, 5.652, 6.179], [7.91, 9.407, 5.359], [2.409, 10.317, 9.732], [6.96, 10.434, 7.539], [0.619, 8.561, 10.457], [5.672, 6.67, 7.823], [6.789, 10.482, 5.918], [5.194, 10.15, 5.678], [3.119, 7.791, 10.03], [4.098, 6.987, 13.802], [5.534, 3.272, 6.584], [0.928, 7.904, 11.931], [0.074, 8.82, 5.882], [6.182, 8.06, 8.519], [6.534, 6.389, 6.492], [7.602, 4.289, 5.307], [2.514, 9.981, 5.976], [3.943, 3.288, 6.229], [5.023, 10.105, 10.128], [9.007, 8.393, 6.085], [6.501, 10.416, 11.097], [3.984, 0.674, 7.834], [2.973, 6.073, 6.397], [8.116, 2.613, 7.21], [3.692, 1.853, 5.474], [8.514, 2.836, 12.262], [1.721, 4.474, 9.529], [9.042, 3.619, 8.058], [3.614, 4.779, 5.575], [7.008, 1.477, 5.274], [5.793, 6.655, 11.165], [8.846, 6.849, 5.532], [3.096, 3.997, 14.558], [10.443, 4.299, 11.422], [8.65, 8.45, 7.684], [5.913, 5.393, 8.791], [3.848, 0.48, 9.421], [8.014, 0.144, 11.982], [8.918, 3.879, 11.087], [4.981, 2.488, 11.11], [6.232, 5.318, 10.412], [10.158, 8.087, 12.9], [5.44, 3.979, 10.798], [7.038, 2.917, 6.044], [7.526, 9.577, 10.0], [1.665, 5.462, 7.148], [6.277, 1.551, 11.059], [0.614, 5.689, 23.439], [9.355, 7.348, 17.648], [2.926, 3.922, 19.334], [8.255, 7.43, 21.43], [5.534, 0.435, 21.625], [1.609, 5.627, 16.746], [8.299, 2.178, 23.385], [4.09, 7.232, 17.726], [0.609, 2.189, 23.444], [5.343, 9.123, 17.454], [2.941, 7.309, 19.387], [0.332, 5.904, 18.172], [5.554, 5.689, 17.954], [0.607, 9.192, 23.445], [7.007, 3.93, 23.012], [8.015, 7.574, 19.26], [9.452, 9.142, 19.735], [3.874, 9.137, 19.688], [5.502, 5.667, 15.75], [6.726, 4.003, 17.616], [8.255, 3.927, 21.427], [8.299, 9.175, 23.39], [5.534, 3.935, 21.622], [1.757, 7.44, 23.016], [0.284, 0.437, 21.628], [2.963, 0.55, 19.233], [3.004, 7.446, 21.429], [2.154, 2.389, 18.352], [9.587, 4.223, 17.722], [8.254, 0.426, 21.432], [5.534, 7.438, 21.624], [9.365, 2.236, 19.828], [5.35, 2.371, 17.94], [0.282, 7.439, 21.629], [4.419, 2.185, 21.911], [7.005, 7.43, 23.015], [4.177, 4.089, 17.782], [6.996, 1.952, 19.017], [1.755, 0.44, 23.019], [8.304, 5.674, 23.385], [9.67, 2.184, 21.914], [6.731, 7.412, 17.438], [5.858, 2.183, 23.439], [3.05, 9.191, 23.39], [4.231, 2.279, 19.814], [1.448, 10.326, 18.343], [8.204, 3.906, 19.244], [10.624, 9.151, 17.485], [8.326, 0.482, 15.704], [9.252, 0.29, 17.544], [8.544, 5.004, 15.466], [8.319, 0.444, 19.331], [3.005, 3.938, 21.426], [3.055, 5.69, 23.38], [3.052, 2.193, 23.388], [9.672, 5.684, 21.913], [6.974, 5.76, 19.408], [4.282, 8.933, 15.854], [4.28, 5.691, 19.773], [9.668, 9.186, 21.916], [7.004, 0.43, 23.016], [6.941, 9.347, 19.115], [5.861, 5.683, 23.436], [4.422, 5.686, 21.908], [9.437, 5.656, 19.808], [0.284, 3.934, 21.628], [1.709, 5.484, 19.565], [1.288, 8.64, 15.926], [1.76, 3.937, 23.014], [4.418, 9.187, 21.915], [5.857, 9.183, 23.443], [3.005, 0.444, 21.433], [8.341, 2.514, 16.15], [8.146, 7.238, 15.698], [5.284, 4.719, 13.391], [6.603, 3.583, 15.149], [4.247, 8.101, 11.756], [2.136, 8.728, 12.696], [6.664, 10.093, 16.246], [7.101, 1.543, 14.083], [2.896, 7.197, 15.739], [2.19, 2.673, 15.964], [7.963, 7.868, 11.909], [9.302, 9.182, 15.555], [4.723, 0.359, 14.428], [2.223, 0.858, 14.849], [1.212, 7.752, 18.567], [7.833, 5.138, 10.965], [4.486, 0.472, 17.919], [0.78, 9.881, 14.175], [5.16, 2.267, 15.986]]}, "notes_on_the_results": {"known_limit": "Where our DFT code holds a lanthanide's 4f shell in the core, it uses pslibrary's PAW files with an added f projector. That projector was set by agreement with VASP, so a repeat in VASP isn't wholly independent. "}, "run_times": ["melt and quench of 2 cells with the learned potential PET-MAD, 64 runs (163 atoms): 3,008 to 5,317 s each on 4 vCPUs (AMD EPYC, Intel Xeon).", "r²SCAN relaxation in our DFT code, 128 runs (163 atoms): 132 to 800 s each on 16 vCPUs (AMD EPYC, Intel Xeon).", "HSE06 single point in our DFT code, 4 runs (163 atoms): 485 to 1,202 s each on 16 vCPUs (AMD EPYC, Intel Xeon)."]}